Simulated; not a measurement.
{"material": "amorphous SiO₂/largely crystalline HfO₂ with an oxide layer of 75% B and 25% Tm", "family": "dipole layers between amorphous silica and largely crystalline hafnia", "design": {"dopant": "Tm", "codopant": "B", "share": 75}, "added_cations_1e14_per_cm2": {"B": 5.44, "Tm": 1.81}, "method": "Learned potentials made this structure. NEP89 quenched the two films, and PET-MAD relaxed them, and then, with every mass set to 25 u, melted the middle of the stack at 5000 K, held it at 3200 K for 4.5 ps, cooled it to 1400 K in 9 ps and then to 100 K, and relaxed it. r²SCAN in our DFT code at 500 eV (PAW, Γ point, dipole correction) then relaxed it for up to 12 steps, towards 0.12 eV/Å. Atoms tagged 0 stayed where the potentials put them, and those tagged 2 moved as one body. The undoped stacks' and crystalline oxides' values were calculated beforehand in our DFT code, with the same PAW files. A threshold shift is the vacuum step of a blank, which is the same stack with a layer of HfO₂, less this stack's. The learned potential is poor for open 4f shells, so it melted Lu in place of Tm, and only the DFT relaxation tells the two apart. There Tm is trivalent, with its 4f electrons held in the core, so their levels are left out of the gap.", "check_against_measurements": "This method missed its check: for six elements, differences between mean shifts were 0.32 V off, where 0.25 was allowed and predicting no change gives 0.44. That supports a large change's direction, and not its size. The other quantities are unchecked. No measured shift was compared for B. No measured shift was compared for Tm.", "limits": "There is no silicon channel, gate metal or fixed charge, and the layer was put at the interface by hand. The potentials have no explicit long-range electrostatics. PET-MAD's energies favour large dipoles more than r²SCAN's do, so it probably exaggerates differences between layers. The slab's free faces can set its gap. The melt's height is fixed by an assumed volume for each oxide, which the added thickness mostly repeats.", "note": "This is one small glass. Its step scatters from glass to glass by 0.6 to 1.2 V, depending on the layer, so only the mean of many is a prediction. A state's shares are as our DFT code divides it among the atoms, and another division would give other shares.", "caution": "Some of these results are doubtful; see the notes after them.", "zero_of_the_shifts": "The blank only adds HfO₂ to HfO₂, which should shift nothing, yet its vacuum step lies 0.26 ± 0.05 V from that of the stack with no layer, for an unknown cause. So the zero of these shifts is unsure by about that much, and those from the blank were mostly more negative than the measured ones. This layer's mean shift is negative from the blank and positive from the stack with no layer, so the calculation doesn't show which way it moves a threshold.", "threshold_shift_of_all_cells_V": {"mean": -0.228, "standard_error": 0.086, "cells": 127, "mean_from_the_stack_with_no_layer": 0.036}, "r2SCAN": {"vacuum_step_hafnia_less_silica_eV": 0.355, "slab_gap_eV": 3.698, "highest_filled_state_shares": {"O": 0.96, "Si": 0.0, "Hf": 0.04, "B": 0.0, "Tm": 0.0}, "lowest_empty_state_shares": {"O": 0.52, "Si": 0.1, "Hf": 0.35, "B": 0.03, "Tm": 0.0}, "threshold_shift_V": -1.371, "largest_force_left_eV_per_angstrom": 0.069, "dopants": {"B": {"effective_coordination_number": 2.96, "oxygen_bond_angstrom": 1.373, "share_of_its_oxygens_on_Si": 0.17, "share_of_its_oxygens_on_Hf": 0.72}, "Tm": {"effective_coordination_number": 5.49, "oxygen_bond_angstrom": 2.211, "share_of_its_oxygens_on_Si": 0.36, "share_of_its_oxygens_on_Hf": 0.55}}, "Si_O_Si_bridges": 43, "oxygens_on_one_Si": 10, "O_O_bonds": 0}, "structure_from_the_learned_potentials": {"cell_angstrom": [10.5, 10.5, 29.0], "elements": "O Si O O O Si Si Si Si O O Si O O O O Si O O O O O O Si O Si O O O O O Si O O O O Si O O Si O O Si O Si Si O O O Si Si Si Si O Si Si O Si O O O Si Si O O O O O O O O O O Hf O O O Hf Hf Hf O O O Hf O O O O Hf Hf Hf Hf O Hf Hf O O O O O Hf Hf O O O Hf Hf Hf O O O O O O O Hf O O O O O O O Hf O O Hf Hf Hf O O Hf O O O O Hf O O O O O O Hf B O O O B B O O B O B Tm O O B O O Tm O O", "tags": "10011101111111000001100011010111011110101011100001010001110100000111000122221112212121111111212211222121222122221112111221121212211122112211221211111111111111111111", "positions_angstrom": [[4.567, 10.017, 12.112], [4.524, 10.298, 5.921], [1.972, 4.996, 6.467], [3.205, 10.432, 9.93], [0.459, 7.919, 13.066], [3.714, 2.967, 12.311], [3.104, 3.962, 7.037], [0.244, 5.192, 11.323], [5.773, 9.308, 11.277], [0.84, 8.534, 10.354], [10.018, 3.753, 10.999], [0.566, 8.948, 11.901], [2.878, 1.612, 12.039], [7.445, 3.192, 10.524], [4.598, 0.019, 7.559], [3.506, 0.895, 5.257], [0.924, 6.164, 6.932], [7.426, 4.479, 6.314], [9.435, 8.549, 8.631], [3.008, 4.085, 13.223], [7.066, 10.178, 11.934], [1.912, 10.171, 6.862], [0.801, 6.593, 8.501], [9.848, 1.529, 6.265], [3.0, 10.01, 15.757], [8.616, 3.219, 11.63], [3.828, 8.836, 5.696], [8.715, 1.684, 12.145], [4.62, 3.964, 6.37], [0.011, 5.313, 12.945], [4.281, 6.121, 10.441], [10.431, 7.521, 9.486], [3.237, 8.404, 8.215], [5.113, 2.431, 13.005], [5.61, 5.489, 12.668], [1.353, 7.443, 16.025], [3.131, 0.116, 11.542], [7.57, 10.186, 7.514], [8.166, 4.207, 12.817], [2.565, 8.672, 6.741], [9.721, 9.855, 11.95], [9.697, 3.078, 6.672], [9.167, 5.025, 13.828], [6.022, 7.795, 11.648], [5.7, 6.254, 11.262], [2.15, 1.126, 6.14], [9.974, 0.565, 7.578], [9.91, 5.659, 6.548], [6.497, 2.114, 6.901], [3.275, 4.871, 10.1], [7.138, 0.727, 6.33], [8.559, 0.268, 11.404], [8.919, 4.444, 7.02], [8.658, 4.427, 8.638], [4.135, 9.626, 8.844], [7.303, 4.447, 9.522], [5.511, 9.352, 9.686], [0.292, 8.086, 16.973], [6.092, 4.233, 8.516], [1.928, 9.816, 12.262], [2.488, 2.455, 7.036], [8.942, 10.105, 8.396], [6.124, 3.7, 6.973], [1.508, 7.546, 6.258], [8.492, 1.073, 5.486], [6.962, 5.781, 10.356], [8.564, 0.302, 9.81], [1.779, 5.143, 10.752], [3.309, 4.565, 8.502], [6.03, 0.002, 5.385], [0.724, 1.404, 5.408], [3.949, 3.582, 10.828], [3.642, 2.609, 21.925], [5.392, 3.726, 22.206], [0.145, 5.136, 21.724], [5.385, 5.097, 23.675], [1.89, 9.102, 20.104], [7.05, 0.061, 19.604], [3.761, 3.779, 16.626], [7.144, 1.143, 23.315], [7.142, 10.386, 21.734], [9.91, 1.75, 16.821], [1.891, 10.347, 23.687], [8.409, 2.494, 15.859], [7.139, 7.86, 21.916], [0.329, 4.162, 18.2], [8.518, 0.254, 15.154], [5.47, 9.194, 20.087], [6.784, 10.263, 14.263], [3.714, 9.016, 19.247], [8.222, 7.959, 18.159], [9.723, 2.607, 18.705], [3.63, 5.137, 21.724], [5.288, 6.748, 17.283], [8.895, 3.725, 22.209], [8.888, 5.099, 23.676], [0.868, 1.371, 18.94], [4.352, 8.655, 17.191], [8.897, 10.347, 23.686], [5.392, 10.348, 23.689], [5.389, 8.978, 22.216], [3.836, 4.959, 19.576], [3.639, 10.385, 21.732], [3.387, 7.331, 13.519], [0.144, 2.61, 21.926], [3.635, 6.388, 23.31], [1.892, 3.727, 22.212], [0.148, 10.172, 19.633], [0.144, 10.387, 21.728], [0.138, 7.861, 21.919], [5.396, 2.29, 23.735], [1.884, 7.54, 23.739], [8.73, 3.795, 20.048], [8.864, 8.933, 19.895], [5.316, 4.826, 17.898], [3.643, 1.14, 23.315], [8.875, 0.961, 19.582], [5.464, 3.962, 20.174], [2.482, 2.561, 15.963], [1.895, 2.289, 23.743], [5.39, 7.537, 23.737], [7.198, 9.613, 17.892], [10.002, 7.109, 17.972], [7.137, 6.39, 23.305], [7.021, 6.51, 18.794], [7.135, 5.136, 21.72], [4.077, 5.63, 13.886], [8.89, 8.978, 22.212], [0.144, 1.138, 23.316], [9.363, 3.949, 15.021], [7.268, 8.387, 14.273], [7.088, 4.535, 19.214], [7.146, 2.611, 21.922], [8.885, 7.54, 23.736], [0.387, 10.259, 15.148], [6.737, 1.923, 14.623], [1.888, 8.978, 22.213], [3.637, 7.86, 21.925], [5.162, 3.651, 15.071], [3.603, 0.392, 18.44], [1.889, 5.098, 23.686], [8.893, 2.29, 23.742], [4.103, 6.919, 19.046], [0.138, 6.392, 23.309], [4.216, 9.612, 16.157], [1.988, 4.168, 19.97], [2.549, 4.942, 17.876], [7.874, 3.29, 17.626], [9.634, 9.946, 15.482], [4.394, 1.503, 18.682], [3.887, 2.738, 18.362], [9.391, 8.766, 16.219], [1.524, 4.414, 18.673], [9.907, 6.412, 10.576], [5.646, 2.706, 14.237], [1.548, 0.882, 16.768], [7.071, 7.09, 16.254], [8.426, 6.334, 14.401], [7.607, 7.267, 14.969], [5.676, 1.39, 19.137], [0.757, 9.428, 17.803], [1.956, 8.567, 14.399], [4.162, 5.883, 15.885], [5.333, 10.047, 15.483]]}, "structure_after_r2SCAN": {"cell_angstrom": [10.5, 10.5, 29.0], "elements": "O Si O O O Si Si Si Si O O Si O O O O Si O O O O O O Si O Si O O O O O Si O O O O Si O O Si O O Si O Si Si O O O Si Si Si Si O Si Si O Si O O O Si Si O O O O O O O O O O Hf O O O Hf Hf Hf O O O Hf O O O O Hf Hf Hf Hf O Hf Hf O O O O O Hf Hf O O O Hf Hf Hf O O O O O O O Hf O O O O O O O Hf O O Hf Hf Hf O O Hf O O O O Hf O O O O O O Hf B O O O B B O O B O B Tm O O B O O Tm O O", "tags": "10011101111111000001100011010111011110101011100001010001110100000111000122221112212121111111212211222121222122221112111221121212211122112211221211111111111111111111", "positions_angstrom": [[4.546, 9.944, 12.086], [4.524, 10.298, 5.921], [1.972, 4.996, 6.467], [3.217, 10.475, 9.901], [0.712, 7.839, 13.012], [3.994, 2.937, 12.321], [3.104, 3.962, 7.037], [0.356, 5.137, 11.294], [5.788, 9.284, 11.291], [0.842, 8.574, 10.338], [10.08, 3.733, 10.915], [0.624, 8.935, 11.912], [3.066, 1.639, 12.054], [7.472, 3.229, 10.56], [4.598, 0.019, 7.559], [3.506, 0.895, 5.257], [0.924, 6.164, 6.932], [7.426, 4.479, 6.314], [9.435, 8.549, 8.631], [3.319, 4.024, 13.286], [7.102, 10.129, 11.962], [1.912, 10.171, 6.862], [0.801, 6.593, 8.501], [9.848, 1.529, 6.265], [3.418, 9.703, 15.815], [8.707, 3.189, 11.601], [3.828, 8.836, 5.696], [8.833, 1.64, 12.069], [4.62, 3.964, 6.37], [0.245, 5.156, 12.921], [4.361, 6.11, 10.453], [10.448, 7.524, 9.501], [3.237, 8.404, 8.215], [5.413, 2.345, 12.935], [5.821, 5.405, 12.632], [1.742, 7.234, 15.884], [3.17, 0.147, 11.519], [7.57, 10.186, 7.514], [8.357, 4.128, 12.856], [2.565, 8.672, 6.741], [9.692, 9.72, 12.022], [9.697, 3.078, 6.672], [9.458, 4.814, 13.861], [6.084, 7.786, 11.679], [5.783, 6.246, 11.272], [2.15, 1.126, 6.14], [9.974, 0.565, 7.578], [9.91, 5.659, 6.548], [6.497, 2.114, 6.901], [3.384, 4.837, 10.109], [7.138, 0.727, 6.33], [8.598, 0.198, 11.419], [8.919, 4.444, 7.02], [8.658, 4.427, 8.638], [4.135, 9.626, 8.844], [7.311, 4.455, 9.525], [5.503, 9.318, 9.693], [0.731, 7.794, 16.938], [6.092, 4.233, 8.516], [1.917, 9.917, 12.222], [2.488, 2.455, 7.036], [8.942, 10.105, 8.396], [6.124, 3.7, 6.973], [1.508, 7.546, 6.258], [8.492, 1.073, 5.486], [7.021, 5.832, 10.298], [8.592, 0.258, 9.828], [1.883, 5.083, 10.726], [3.309, 4.565, 8.502], [6.03, 0.002, 5.385], [0.724, 1.404, 5.408], [4.127, 3.574, 10.82], [4.152, 2.158, 21.993], [5.902, 3.275, 22.274], [0.655, 4.685, 21.792], [5.895, 4.646, 23.743], [2.36, 8.708, 20.165], [7.527, -0.327, 19.697], [4.219, 3.497, 16.668], [7.655, 0.692, 23.384], [7.653, 9.935, 21.802], [10.365, 1.518, 16.799], [2.401, 9.896, 23.756], [8.807, 2.204, 15.887], [7.65, 7.409, 21.984], [0.804, 3.791, 18.355], [8.886, 0.012, 15.238], [5.972, 8.799, 20.162], [7.149, 10.008, 14.355], [4.19, 8.692, 19.361], [8.729, 7.577, 18.26], [10.159, 2.23, 18.733], [4.14, 4.686, 21.792], [5.751, 6.461, 17.408], [9.406, 3.274, 22.277], [9.399, 4.648, 23.744], [1.317, 1.01, 18.963], [4.774, 8.355, 17.281], [9.408, 9.896, 23.754], [5.903, 9.896, 23.757], [5.9, 8.526, 22.284], [4.334, 4.619, 19.665], [4.149, 9.934, 21.8], [3.758, 7.216, 13.545], [0.655, 2.159, 21.995], [4.146, 5.937, 23.378], [2.403, 3.276, 22.28], [0.637, 9.798, 19.702], [0.654, 9.936, 21.796], [0.648, 7.41, 21.988], [5.906, 1.839, 23.803], [2.395, 7.089, 23.807], [9.178, 3.368, 20.105], [9.405, 8.523, 19.968], [5.778, 4.533, 17.976], [4.154, 0.689, 23.384], [9.362, 0.561, 19.614], [5.936, 3.561, 20.23], [2.95, 2.278, 15.991], [2.405, 1.838, 23.811], [5.9, 7.086, 23.806], [7.673, 9.21, 18.002], [10.485, 6.743, 17.89], [7.647, 5.939, 23.373], [7.526, 6.143, 18.888], [7.645, 4.685, 21.788], [4.41, 5.521, 13.997], [9.4, 8.527, 22.28], [0.654, 0.687, 23.384], [9.687, 3.656, 14.967], [7.658, 8.147, 14.339], [7.557, 4.165, 19.302], [7.656, 2.16, 21.99], [9.396, 7.088, 23.804], [0.764, 10.05, 15.191], [7.072, 1.68, 14.547], [2.398, 8.527, 22.281], [4.148, 7.409, 21.993], [5.565, 3.448, 15.051], [4.053, 0.053, 18.522], [2.399, 4.647, 23.754], [9.404, 1.839, 23.81], [4.564, 6.591, 19.148], [0.648, 5.94, 23.377], [4.623, 9.297, 16.255], [2.534, 3.708, 20.048], [3.017, 4.578, 17.981], [8.293, 2.964, 17.658], [10.022, 9.706, 15.55], [4.899, 1.132, 18.7], [4.46, 2.364, 18.298], [9.811, 8.519, 16.256], [2.02, 4.009, 18.79], [10.004, 6.394, 10.609], [6.002, 2.516, 14.176], [2.0, 0.599, 16.835], [7.485, 6.859, 16.349], [8.837, 6.117, 14.538], [8.011, 7.05, 15.077], [6.168, 0.989, 19.191], [1.211, 9.088, 17.831], [2.279, 8.473, 14.325], [4.609, 5.663, 15.99], [5.742, 9.783, 15.598]]}, "notes_on_the_results": {"known_limit": "Where our DFT code holds a lanthanide's 4f shell in the core, it uses pslibrary's PAW files with an added f projector. That projector was set by agreement with VASP, so a repeat in VASP isn't wholly independent. "}, "run_times": ["melt and quench of 2 cells with the learned potential PET-MAD, 64 runs (164 atoms): 2,099 to 4,952 s each on 4 vCPUs (AMD EPYC, Intel Xeon).", "r²SCAN relaxation in our DFT code, 128 runs (164 atoms): 104 to 811 s each on 16 vCPUs (AMD EPYC, Intel Xeon).", "HSE06 single point in our DFT code, 4 runs (164 atoms): 453 to 1,046 s each on 16 vCPUs (AMD EPYC, Intel Xeon)."]}